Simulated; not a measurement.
{"series": "Knocking F, kicked with any ligands of its own, off monoclinic ZrO₂, along the normal", "what_changes": "the face and its ending, and with them the slab", "about": "These values are gathered from the members' own records, and the series may have further members that aren't given here. A pair of members is compared in the methods that have both. The methods disagree on it if two put it in opposite orders, each by more than any stated margin, and it's otherwise too close to tell if one is within that margin. Signs are counted likewise. A percentage is null where the mean size is within the margin. Agreement between methods doesn't show that they're right.", "quantities": [{"quantity": "the least kick that takes it off, in eV", "methods_and_checks": ["Molecular dynamics in r²SCAN in VASP, on few k-points, with each threshold found to within 3%. Where surfaces are compared, each has one site, chosen for its few bonds to the host, and beside a foreign atom if any is. It needn't be the easiest site. A group's atoms all get the same velocity, and the threshold for a recoil of just one of them could be quite different. A sample was searched again in other functionals. Three thresholds in r²SCAN were checked against electron-beam damage. A threshold's largest part is the energy to free an atom, which was checked by 24 elements' cohesive energies, without zero-point or spin–orbit terms. In r²SCAN those are a mean of 0.36 eV (6%) off, and the differences between elements 0.51 eV (25%), of which 94% have the right sign. The three thresholds meet the marks that were set beforehand, and those differences miss theirs, of 20%. Neither check has a surface of this sort, so it's unchecked."], "members": [{"member": "fluorinated monoclinic ZrO₂(-111), with 18.0 F per nm²: F from atom 129, with 1 bond to Zr", "r²SCAN": 7.08}, {"member": "fluorinated monoclinic ZrO₂(001), with 7.5 bridging F per nm²: F from atom 100, with 2 bonds to Zr", "note": "Its own record lists doubts.", "r²SCAN": 8.03}]}, {"quantity": "the frozen removal energy, in eV", "methods_and_checks": ["In VASP, on few k-points. The energy to take the kicked atoms far away with every atom frozen, theirs and the slab's, as single points on the r²SCAN structure. The slab and the free atoms are each neutral, and each the lowest that a few starting spins led to. The other methods start from r²SCAN's electronic states, and only rVV10 has long-range dispersion. Nothing relaxes, so it's more than a desorption energy. It can't be measured."], "members": [{"member": "fluorinated monoclinic ZrO₂(-111), with 18.0 F per nm²: F from atom 129, with 1 bond to Zr", "r²SCAN": 6.61, "r²SCAN+rVV10": 6.68, "PBEsol": 6.95, "RPBE": 6.31, "HSE06": 6.37}, {"member": "fluorinated monoclinic ZrO₂(001), with 7.5 bridging F per nm²: F from atom 100, with 2 bonds to Zr", "note": "Its own record lists doubts.", "r²SCAN": 7.03, "r²SCAN+rVV10": 7.11, "PBEsol": 7.3, "RPBE": 6.52, "HSE06": 6.83}], "agreement": {"margin": 0.1, "all methods": {"on_each_member's_sign": {"agree": 2, "disagree": 0}, "on_each_pair's_order": {"agree": 1, "disagree": 0}}, "r²SCAN+rVV10 against r²SCAN": {"on_each_member's_sign": {"agree": 2, "disagree": 0}, "on_each_pair's_order": {"agree": 1, "disagree": 0}, "mean_difference": 0.075, "mean_absolute_difference_as_percent_of_the_mean_size": 1.1, "mean_absolute_difference_in_changes_between_members_as_percent_of_their_mean_size": 2.4}, "PBEsol against r²SCAN": {"on_each_member's_sign": {"agree": 2, "disagree": 0}, "on_each_pair's_order": {"agree": 1, "disagree": 0}, "mean_difference": 0.305, "mean_absolute_difference_as_percent_of_the_mean_size": 4.5, "mean_absolute_difference_in_changes_between_members_as_percent_of_their_mean_size": 16.7}, "RPBE against r²SCAN": {"on_each_member's_sign": {"agree": 2, "disagree": 0}, "on_each_pair's_order": {"agree": 1, "disagree": 0}, "mean_difference": -0.405, "mean_absolute_difference_as_percent_of_the_mean_size": 5.9, "mean_absolute_difference_in_changes_between_members_as_percent_of_their_mean_size": 50.0}, "HSE06 against r²SCAN": {"on_each_member's_sign": {"agree": 2, "disagree": 0}, "on_each_pair's_order": {"agree": 1, "disagree": 0}, "mean_difference": -0.22, "mean_absolute_difference_as_percent_of_the_mean_size": 3.2, "mean_absolute_difference_in_changes_between_members_as_percent_of_their_mean_size": 9.5}}}]}